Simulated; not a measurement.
{"formula": "CaCd3O4", "space_group": "Cmmm", "property": "relaxed structure and formation energy", "method": {"name": "r²SCAN", "program": "dft", "known_error": "On oxides and halides in our tests, it missed measured formation enthalpies by 0.07 eV per atom and volumes by 1% on average. Its competing phases and elements may have used any of our builds. Put on one zero, their energies agreed within 0.13 meV per atom in nine of ten, but about one magnetic run in fifty ended in another state."}, "notes": ["A learned potential took the relaxation's first steps, and DFT finished it. No distortion of lower symmetry was looked for, except any that an order of spins or orbitals brings, so the crystal may be unstable against one.", "The hull is built from a list of measured and predicted phases of these elements, in the same method. Most of those were relaxed by a learned potential and then loosely by DFT, which in a few left the potential's cell as it was.", "A label such as Cd1 counts that element's sites, in the structure's order.", "The formation energy is relative to fcc Ca, hcp Cd and O₂ molecules.", "The relaxed crystal is itself among the listed phases, one from the Materials Project.", "The gap of an oxide of Zn, Cd, In or tetravalent Sn in r²SCAN is often half the real one."], "values": {"formation_energy_eV_per_atom": -1.757, "energy_above_hull_meV_per_atom": 3, "cohesive_energy_eV_per_atom": 3.84, "band_gap_eV": 0.79, "gap_is_direct": true, "least_direct_gap_eV": 0.79, "density_g_per_cm3": 6.95, "volume_Å3_per_atom": 13.17, "magnetic_order": "none", "dimensions_of_bonding": 3, "is_polar": false, "nearest_neighbours_Å": {"Cd–O": 2.35, "Ca–O": 2.36}, "neighbours": {"Ca": "6 O (4 at 2.36 and 2 at 2.37 Å) [CaO₆ octahedron]", "Cd1": "6 O (2 at 2.35 and 4 at 2.37 Å) [CdO₆ octahedron]", "Cd2": "6 O at 2.36 Å [CdO₆ octahedron]", "O1": "2 Ca at 2.36 Å and 4 Cd (2 at 2.36 and 2 at 2.37 Å)", "O2": "5 Cd (1 at 2.35 and 4 at 2.36 Å) and 1 Ca at 2.37 Å"}, "shortest_distances_of_other_pairs_Å": {"Ca–Cd": 3.33, "Cd–Cd": 3.33, "Ca–Ca": 3.36}, "lowest_mixture_of_other_formulas": [{"formula": "CaCd2O3", "space_group": "Immm", "share_of_atoms": 0.5, "formation_energy_eV_per_atom": -1.926, "structure_is_from": "Alexandria"}, {"formula": "CaCd5O6", "space_group": "C2/m", "share_of_atoms": 0.5, "formation_energy_eV_per_atom": -1.593, "structure_is_from": "OQMD"}], "energy_above_that_mixture_meV_per_atom": 3}, "structure": {"cell": {"a": 6.651, "b": 9.436, "c": 3.358}, "sites": [["Ca", "2a", 0, 0, 0], ["Cd", "2b", 0.5, 0, 0], ["Cd", "4f", 0.25, 0.25, 0.5], ["O", "4h", 0.2487, 0, 0.5], ["O", "4i", 0, 0.2508, 0]], "relaxed_in": "r²SCAN", "before_relaxation": {"source": "a calculated one from the Materials Project", "space_group": "Cmmm", "cell": {"a": 6.667, "b": 9.468, "c": 3.37}, "sites": [["Ca", "2a", 0, 0, 0], ["Cd", "2b", 0.5, 0, 0], ["Cd", "4f", 0.25, 0.25, 0.5], ["O", "4h", 0.2485, 0, 0.5], ["O", "4i", 0, 0.2506, 0]]}}, "notes_on_the_results": {"notes": ["Through its 6 O, Ca shares edges with 2 Ca and 10 Cd, and corners with 6 Cd. Through its 6 O, Cd1 shares edges with 2 Ca and 10 Cd, and corners with 6 Ca. Through its 6 O, Cd2 shares edges with 4 Ca and 8 Cd, and corners with 6 Cd (Cd–O–Cd 180°).", "Another structure of this formula, one from the Materials Project in space group P4/mmm, lies 2 meV per atom above the crystal, which counts as a tie, and has nearly the same volume.", "No moments survive from a start with parallel spins.", "The band gap is direct, at Γ."]}, "run_times": {"relaxation_and_ground_state": ["r²SCAN single point, 3 runs (8 atoms): from 5 s (96 k-points, spin-polarised) to 10 s (336 k-points) on 4 vCPUs, summing to 20 s.", "r²SCAN relaxation (8 atoms, 180 k-points, 4 steps): 15 s on 4 vCPUs (Intel Xeon Platinum 8375C).", "r²SCAN single point with band energies, 2 runs (8 atoms, 224 k-points): 14 s (bands at 8 k-points) and 56 s (bands at 185 k-points) on 4 vCPUs.", "Together these used 7.0 vCPU-minutes."]}}